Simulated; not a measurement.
{"formula": "Cu2AuF8", "space_group": "P-1", "property": "magnetic ground state among collinear orders", "method": {"name": "r²SCAN+U+rVV10 (U = 3 eV on Cu)", "program": "dft", "known_error": "It can choose the wrong order, or give one to a crystal that really has none, and on three antiferromagnets of divalent Cu in our tests, r²SCAN with a U made the strongest coupling 1.3 to 1.9 times the measured one. Its competing phases and elements may have used any of our builds. Put on one zero, their energies agreed within 0.13 meV per atom in nine of ten, but about one magnetic run in fifty ended in another state."}, "notes": ["The moments are spins alone, and a site's is that within a sphere whose radius is about 0.4 of its atom's shortest bond.", "A label such as F2 counts that element's sites, in the structure's order.", "The values with spin–orbit coupling rest on a further run, with no atom moved and the spins started along c. All the others leave it out.", "With a U, an order of the d orbitals can distort a crystal far more than it really does."], "caution": "Some of these results are doubtful; see the notes after them.", "values": {"magnetic_order": "ferromagnetic", "kind_of_order_is_decided_in_this_method": false, "net_moment_μB_per_formula_unit": 3.0, "magnetisation_T": 0.25, "site_moments_μB": {"Cu": 1.0, "F2": 0.05, "F4": 0.18, "F3": 0.06, "F1": 0.18}, "spin_polarisation_at_fermi_level_percent": -100, "whole_band_gap_of_the_insulating_spin_eV": 2.54, "with_spin_orbit": {"sizes_of_spin_moments_μB": {"Cu": 1.0, "F": {"from": 0.05, "to": 0.18}}, "net_spin_moment_μB_per_formula_unit": 2.98}, "without_it_on_the_same_k_points": {"sizes_of_spin_moments_μB": {"Cu": 1.0, "F": {"from": 0.05, "to": 0.18}}, "net_spin_moment_μB_per_formula_unit": 3.0}, "list_of_orders": [{"order": "parallel spins", "energy_meV_per_magnetic_atom": 0}, {"order": "spins opposed in none of the Cu–Cu pairs at 2.88 Å, none at 2.93 Å, none at 4.87 Å and all at 5.01 Å", "energy_meV_per_magnetic_atom": 3.3}, {"order": "spins opposed in none of the Cu–Cu pairs at 2.88 Å, all at 2.93 Å, none at 4.87 Å and none at 5.01 Å", "energy_meV_per_magnetic_atom": 9.5}, {"order": "spins opposed in all of the Cu–Cu pairs at 2.88 Å, none at 2.93 Å, none at 4.87 Å and all at 5.01 Å", "energy_meV_per_magnetic_atom": 15.4}]}, "structure": {"cell": {"a": 5.033, "b": 5.24, "c": 5.683, "alpha": 82.53, "beta": 89.14, "gamma": 70.63}, "sites": [["Cu", "2i", 0.2446, 0.5012, 0.6273], ["Au", "1a", 0, 0, 0], ["F", "2i", 0.1339, 0.2798, 0.4235], ["F", "2i", 0.1845, 0.2699, 0.9214], ["F", "2i", 0.3024, 0.7455, 0.8449], ["F", "2i", 0.3704, 0.7025, 0.3531]], "relaxed_in": "r²SCAN+U+rVV10 (U = 3 eV on Cu)", "starting_structure": "a calculated one from the Alexandria database"}, "ground_state": {"method": "r²SCAN+U+rVV10", "program": "dft", "energy_above_hull_meV_per_atom": 53}, "notes_on_the_results": {"notes": ["By their coarse meshes of k-points, the list's energies can be several meV off.", "The polarisation is averaged over about 0.1 eV, and is negative since it favours the minority spin.", "The crystal's relaxation began in space group C2/m with 11 atoms in the primitive cell, and didn't keep that symmetry.", "The crystal's strongest bonds, judged by their lengths, formed layers before its relaxation, and now form a three-dimensional network.", "The magnetic order is undecided, since the lowest states are too close to rank with confidence. One of them has opposed spins and no net moment, and the values are for another.", "This is the lowest state found from 38 collinear starts. The list's distances and energies, per Cu, are from rougher runs with fewer k-points, on one structure close to the final one. The list leaves out further states.", "The electrons with a U may settle in several states, and this is the lowest that a search found in this cell. The orbitals with a U have less symmetry than the starting structure, and the atoms were free to follow.", "The ground state's Fermi level lies about 0.2 eV above a gap of about 0.7 eV, with 1 electron between them for every 11 atoms, and about 0.2 eV below a gap of about 1.0 eV, with 1 hole between them for every 11 atoms. It is a half-metal, with its gap in the majority spin.", "The crystal comes out as a metal with its U, which suits insulators: a U favours moments, and an order of charges or orbitals that would open a gap can be missed."]}}